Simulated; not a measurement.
{"formula": "ScTi6Ge4", "space_group": "R-3m", "property": "magnetic ground state among collinear orders", "method": {"name": "r²SCAN", "program": "dft", "known_error": "On metals with no moment on V to Ni or in an f shell in our tests, it told rightly whether a magnet has a net moment or is an antiferromagnet in 4 of 7, gave moments to 7 of 18 that have no magnetic order, and made weak magnets' moments several times too large. Its competing phases and elements may have used any of our builds. Put on one zero, their energies agreed within 0.13 meV per atom in nine of ten, but about one magnetic run in fifty ended in another state."}, "notes": ["The moments are spins alone, and a site's is that within a sphere whose radius is about 0.4 of its atom's shortest bond.", "A label such as Ge1 counts that element's sites, in the structure's order.", "r²SCAN can give a metal moments that are too large, or that the real one lacks, and can choose the wrong order."], "caution": "Some of these results are doubtful; see the notes after them.", "values": {"magnetic_order": "ferromagnetic", "kind_of_order_is_decided_in_this_method": false, "net_moment_μB_per_formula_unit": 5.92, "magnetisation_T": 0.37, "site_moments_μB": {"Ti": 0.76, "Ge1": -0.05, "Ge2": -0.04}, "spin_polarisation_at_fermi_level_percent": -32, "list_of_orders": [{"order": "parallel spins", "energy_meV_per_magnetic_atom": 0}, {"order": "spins opposed in none of the Ti–Ti pairs at 2.80 Å, none at 3.12 Å, half at 4.19 Å and none at 4.31 Å (0.8 μB on only 2/3 of the Ti)", "energy_meV_per_magnetic_atom": 6.3}, {"order": "spins opposed in none of the Ti–Ti pairs at 2.80 Å, all at 3.12 Å, all at 4.19 Å and none at 4.31 Å", "energy_meV_per_magnetic_atom": 8.6}, {"order": "spins opposed in 2/3 of the Ti–Ti pairs at 2.80 Å, none at 3.12 Å, 2/3 at 4.19 Å and 2/3 at 4.31 Å (0.2 to 0.8 μB on Ti)", "energy_meV_per_magnetic_atom": 10.4}]}, "structure": {"cell": {"a": 5.546, "c": 20.984}, "sites": [["Sc", "3a", 0, 0, 0], ["Ti", "18h", 0.1649, 0.8351, 0.4361], ["Ge", "6c", 0, 0, 0.1267], ["Ge", "6c", 0, 0, 0.3328]], "relaxed_in": "r²SCAN", "starting_structure": "a calculated one from the Open Quantum Materials Database"}, "ground_state": {"method": "r²SCAN", "program": "dft", "energy_above_hull_meV_per_atom": 122}, "notes_on_the_results": {"notes": ["By their coarse meshes of k-points, the list's energies can be several meV off.", "The polarisation is averaged over about 0.1 eV, and is negative since it favours the minority spin.", "The magnetic order is undecided, since the lowest states are too close to rank with confidence. One of them has opposed spins and no net moment, and the values are for another.", "This is the lowest state found from 11 collinear starts. The list's distances and energies, per Ti, are from rougher runs with fewer k-points, on the structure relaxed from parallel spins. With the two compared states relaxed and with the full k-points, the best other state lies 3.2 meV per Ti higher. The list leaves out further states, from +17.4 up."]}}